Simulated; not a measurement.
{"material": "amorphous Sn₀.₈Ga₀.₂O₁.₉ on Si", "family": "amorphous insulators on silicon, germanium and other cubic channels", "design": {"channel": "Si", "host": "Sn", "guest": "Ga", "share": 0.2, "nitrogen": 0}, "what": "one periodic stack of amorphous Sn₀.₈Ga₀.₂O₁.₉ and Si(001), with two interfaces", "formula": "Ga8Sn32O92Si88", "method": "A stack is periodic, with two abrupt interfaces on Si(001), and has no native oxide, interlayer, hydrogen or fixed charge. The insulator has just enough extra anions to take the electrons of the faces' cut bonds. The insulator was melted and quenched between the faces by the learned potential PET-MAD, with every mass set to 25 u, under restraints that keep the channel whole, its back bonds free of anions, the anions apart and the film unpolarised. Then r²SCAN relaxed it for up to about eight steps at one k-point, with the channel's inner planes held, and lined up the two sides by the potentials at their atoms. The insulator's edges are medians over 6 cells of the glass alone, which PET-MAD quenched and r²SCAN relaxed. They are from PBE0 with 1/ε∞ of exact exchange, in one snapshot of PET-MAD's zero-point and 300 K vibrations. The channel's edges are HSE06's at r²SCAN's lattice, with the valence edge raised as spin–orbit coupling raises r²SCAN's. The code is our DFT code, but for the channel's lattice and spin–orbit shift and the glass's ε∞, which are VASP's.", "check_against_measurements": {"summary": "This method failed its check, against internal photoemission from one group on 12 channels and photoemission from seven groups on silicon. Between channels, a change in the insulator's conduction edge over the channel's valence edge was 0.68 eV off (root mean square), where 0.5 was allowed and predicting no change gives 0.70. A change of insulator was 0.69 eV off for electrons, against 0.64, and 0.87 for holes, against 0.92. Without silica, both were about twice as far off as predicting no change. Against internal photoemission, the conduction edges of insulators other than silica lay 0.5 eV too low on silicon, on average, and 0.5 eV too high on germanium. Barriers for holes were 0.7 eV too high on average, and Al₂O₃'s and HfO₂'s on silicon 0.9 to 2.3 eV too high. Nine of the alloy channels weren't compared, SiGe among them. The channel's gap, which the barrier for electrons subtracts, is unchecked, as are the density, the permittivity and the bonds.", "properties": {}}, "caveats": ["The potential feels no long-range field, and it sets where the ions near the interface end up, and so the interface's dipole. Melting eight pairs again in r²SCAN moved their mean barriers by up to 0.7 eV, and the standard errors leave that out.", "A stack has a gap if r²SCAN gives it over 0.3 eV at its one k-point. The others are averaged in, and the mean is unsound if they are the majority.", "By our own rule, a cell is partly crystallised if its cations' strongest Bragg peak is over half a perfect crystal's. Glassy ones have 0.15 to 0.4 of it, and some lie between.", "The hybrid's gaps of these glasses can miss those of real films by about 2 eV either way. Silica's is 9.9 eV against a measured 8.9 (Afanas'ev and Stesmans, 2000)."], "this_stack": {"electron_barrier_ev": -1.023, "hole_barrier_ev": 2.967, "r2scan_gap_at_one_k_point_ev": 0.355}, "mean_of_all_stacks": {"electron_barrier_ev": null, "hole_barrier_ev": null, "percent_with_a_gap": 10.0}, "partly_crystallised": false, "strongest_bragg_peak_of_the_cations": 0.2, "mean_atom_of_the_channel_faces": {"bonds_to_insulator_anions": 2.125, "bonds_to_insulator_cations": 0.0, "bonds_along_the_face": 0.0, "share_with_under_four_bonds": 0.0}, "largest_force_left_ev_angstrom": 0.074, "quench_ps": 14.7, "structure_from_learned_potential": {"lattice_angstrom": [[10.88, 0.0, 0.0], [0.0, 10.88, 0.0], [0.0, 0.0, 30.106]], "sites_fractional": [["Si", 0.0132, 0.0279, 0.4479], ["Si", 0.2093, 0.2316, 0.474], ["Si", 0.987, 0.4859, 0.4491], ["Si", 0.2687, 0.758, 0.4549], ["Si", 0.4688, 0.9766, 0.4554], ["Si", 0.7706, 0.2846, 0.4519], ["Si", 0.5183, 0.5362, 0.456], ["Si", 0.7261, 0.7473, 0.4535], ["Si", 0.1327, 0.369, 0.4082], ["Si", 0.3668, 0.1332, 0.4127], ["Si", 0.1312, 0.8799, 0.4084], ["Si", 0.3746, 0.626, 0.406], ["Si", 0.6199, 0.3849, 0.4092], ["Si", 0.8666, 0.1313, 0.4057], ["Si", 0.6163, 0.8815, 0.406], ["Si", 0.8753, 0.6353, 0.4088], ["Si", 0.0015, 0.2516, 0.3619], ["Si", 0.2552, 0.0046, 0.3627], ["Si", 0.0029, 0.7555, 0.363], ["Si", 0.2505, 0.4976, 0.3623], ["Si", 0.4976, 0.251, 0.365], ["Si", 0.7468, 0.0011, 0.3616], ["Si", 0.4996, 0.7502, 0.3608], ["Si", 0.7504, 0.5051, 0.3628], ["Si", 0.125, 0.125, 0.3162], ["Si", 0.375, 0.375, 0.3162], ["Si", 0.125, 0.625, 0.3162], ["Si", 0.375, 0.875, 0.3162], ["Si", 0.625, 0.125, 0.3162], ["Si", 0.875, 0.375, 0.3162], ["Si", 0.625, 0.625, 0.3162], ["Si", 0.875, 0.875, 0.3162], ["Si", 0.0, 0.0, 0.271], ["Si", 0.25, 0.25, 0.271], ["Si", 0.0, 0.5, 0.271], ["Si", 0.25, 0.75, 0.271], ["Si", 0.5, 0.0, 0.271], ["Si", 0.75, 0.25, 0.271], ["Si", 0.5, 0.5, 0.271], ["Si", 0.75, 0.75, 0.271], ["Si", 0.125, 0.375, 0.2259], ["Si", 0.375, 0.125, 0.2259], ["Si", 0.125, 0.875, 0.2259], ["Si", 0.375, 0.625, 0.2259], ["Si", 0.625, 0.375, 0.2259], ["Si", 0.875, 0.125, 0.2259], ["Si", 0.625, 0.875, 0.2259], ["Si", 0.875, 0.625, 0.2259], ["Si", 0.0, 0.25, 0.1807], ["Si", 0.25, 0.0, 0.1807], ["Si", 0.0, 0.75, 0.1807], ["Si", 0.25, 0.5, 0.1807], ["Si", 0.5, 0.25, 0.1807], ["Si", 0.75, 0.0, 0.1807], ["Si", 0.5, 0.75, 0.1807], ["Si", 0.75, 0.5, 0.1807], ["Si", 0.125, 0.125, 0.1355], ["Si", 0.375, 0.375, 0.1355], ["Si", 0.125, 0.625, 0.1355], ["Si", 0.375, 0.875, 0.1355], ["Si", 0.625, 0.125, 0.1355], ["Si", 0.875, 0.375, 0.1355], ["Si", 0.625, 0.625, 0.1355], ["Si", 0.875, 0.875, 0.1355], ["Si", 0.0007, 0.9977, 0.0897], ["Si", 0.2487, 0.2524, 0.089], ["Si", 0.9998, 0.4955, 0.0899], ["Si", 0.2566, 0.7501, 0.0916], ["Si", 0.5004, 0.9959, 0.0904], ["Si", 0.7486, 0.2449, 0.0871], ["Si", 0.5043, 0.4905, 0.0905], ["Si", 0.7508, 0.7499, 0.0888], ["Si", 0.1185, 0.3707, 0.0416], ["Si", 0.3686, 0.1152, 0.0477], ["Si", 0.1387, 0.8791, 0.0467], ["Si", 0.3826, 0.6209, 0.0491], ["Si", 0.6109, 0.3586, 0.0405], ["Si", 0.868, 0.1098, 0.042], ["Si", 0.6147, 0.8659, 0.0432], ["Si", 0.8744, 0.6175, 0.0445], ["Si", 0.0164, 0.2123, 0.9981], ["Si", 0.2412, 0.0181, 0.9946], ["Si", 0.0274, 0.733, 0.006], ["Si", 0.2346, 0.5256, 0.0056], ["Si", 0.534, 0.2453, 0.9716], ["Si", 0.7101, 0.0078, 0.9956], ["Si", 0.5255, 0.7041, 0.9968], ["Si", 0.7359, 0.4983, 0.9985], ["O", 0.4691, 0.5117, 0.5063], ["O", 0.0315, 0.8041, 0.8083], ["O", 0.7516, 0.9865, 0.5612], ["Sn", 0.6025, 0.883, 0.5464], ["O", 0.9084, 0.5512, 0.8207], ["O", 0.671, 0.7161, 0.5837], ["O", 0.8374, 0.077, 0.6626], ["O", 0.8893, 0.6319, 0.9004], ["Sn", 0.5311, 0.39, 0.8616], ["O", 0.8066, 0.5387, 0.5383], ["O", 0.8134, 0.0982, 0.902], ["O", 0.5388, 0.3188, 0.7924], ["Sn", 0.0006, 0.1151, 0.8886], ["O", 0.9677, 0.072, 0.823], ["Sn", 0.5256, 0.2988, 0.6212], ["O", 0.2875, 0.1338, 0.5051], ["O", 0.0808, 0.1515, 0.4682], ["O", 0.403, 0.1989, 0.954], ["O", 0.6404, 0.6178, 0.6821], ["O", 0.5591, 0.8755, 0.7011], ["O", 0.3677, 0.1815, 0.7081], ["O", 0.2906, 0.0054, 0.8384], ["O", 0.4462, 0.7742, 0.5488], ["O", 0.1956, 0.7556, 0.6113], ["O", 0.0606, 0.299, 0.7919], ["Sn", 0.9663, 0.6569, 0.7685], ["O", 0.3295, 0.9784, 0.6626], ["Sn", 0.1903, 0.5236, 0.5308], ["O", 0.3715, 0.7944, 0.8618], ["O", 0.8231, 0.2242, 0.7596], ["O", 0.4368, 0.4098, 0.6671], ["Sn", 0.6743, 0.1799, 0.7995], ["O", 0.6693, 0.2603, 0.8585], ["O", 0.7178, 0.9168, 0.9533], ["O", 0.9216, 0.2849, 0.5764], ["O", 0.917, 0.4995, 0.7318], ["O", 0.9538, 0.934, 0.4823], ["O", 0.0845, 0.4726, 0.9299], ["Sn", 0.0063, 0.3796, 0.6264], ["Sn", 0.1916, 0.841, 0.8434], ["O", 0.5879, 0.1582, 0.659], ["Ga", 0.9837, 0.7843, 0.9064], ["O", 0.141, 0.7021, 0.8869], ["O", 0.1239, 0.461, 0.6696], ["Ga", 0.205, 0.5897, 0.6327], ["O", 0.3172, 0.4938, 0.9623], ["O", 0.7221, 0.2625, 0.5024], ["O", 0.1398, 0.6386, 0.9931], ["Sn", 0.6314, 0.7877, 0.649], ["O", 0.2862, 0.7848, 0.7826], ["Sn", 0.4945, 0.5995, 0.5664], ["O", 0.6227, 0.7742, 0.8713], ["O", 0.234, 0.9676, 0.5779], ["Sn", 0.4848, 0.0396, 0.6948], ["O", 0.8698, 0.5389, 0.6296], ["Sn", 0.3508, 0.0973, 0.8976], ["O", 0.1503, 0.2095, 0.6229], ["O", 0.1309, 0.1181, 0.9904], ["Sn", 0.357, 0.8516, 0.6089], ["Sn", 0.9984, 0.1423, 0.7616], ["O", 0.32, 0.5405, 0.5815], ["O", 0.4662, 0.6904, 0.6311], ["Sn", 0.9218, 0.9015, 0.689], ["O", 0.6944, 0.2394, 0.5928], ["Sn", 0.2213, 0.3004, 0.8276], ["O", 0.0688, 0.9355, 0.8892], ["Sn", 0.4415, 0.9004, 0.8085], ["O", 0.3676, 0.8684, 0.4643], ["Ga", 0.8398, 0.6507, 0.5829], ["O", 0.5923, 0.4494, 0.588], ["O", 0.744, 0.8109, 0.5033], ["Sn", 0.4467, 0.3508, 0.7347], ["Sn", 0.6851, 0.9556, 0.8896], ["O", 0.4616, 0.7416, 0.951], ["Ga", 0.4808, 0.7008, 0.8928], ["O", 0.1363, 0.5704, 0.7625], ["O", 0.9828, 0.0185, 0.5712], ["O", 0.8429, 0.8507, 0.8717], ["O", 0.0682, 0.9603, 0.6549], ["O", 0.593, 0.33, 0.931], ["Sn", 0.1886, 0.1024, 0.6816], ["O", 0.8831, 0.9882, 0.7458], ["O", 0.8071, 0.421, 0.9601], ["Sn", 0.7649, 0.6616, 0.851], ["O", 0.8534, 0.3289, 0.6653], ["O", 0.1706, 0.1885, 0.8802], ["Sn", 0.2384, 0.5444, 0.9054], ["O", 0.0917, 0.5125, 0.5884], ["O", 0.1684, 0.4656, 0.8486], ["O", 0.2396, 0.6814, 0.4998], ["O", 0.2874, 0.9815, 0.9457], ["O", 0.0596, 0.2421, 0.7051], ["O", 0.808, 0.8232, 0.6471], ["Sn", 0.9855, 0.4806, 0.8759], ["Ga", 0.8839, 0.901, 0.5344], ["Sn", 0.841, 0.117, 0.5969], ["O", 0.6573, 0.5192, 0.8621], ["O", 0.293, 0.6385, 0.685], ["O", 0.5345, 0.9233, 0.6097], ["O", 0.2753, 0.3524, 0.7644], ["Ga", 0.4613, 0.5808, 0.6821], ["O", 0.9153, 0.3115, 0.8722], ["Ga", 0.2852, 0.6463, 0.7479], ["O", 0.5392, 0.0019, 0.5017], ["Sn", 0.78, 0.4946, 0.6869], ["O", 0.9842, 0.7461, 0.7124], ["O", 0.6484, 0.3686, 0.7076], ["Sn", 0.7787, 0.2811, 0.9164], ["Sn", 0.0973, 0.4067, 0.7344], ["O", 0.1393, 0.039, 0.7412], ["O", 0.9606, 0.2191, 0.9479], ["O", 0.5178, 0.0281, 0.8817], ["O", 0.6244, 0.6402, 0.4631], ["Sn", 0.8744, 0.9125, 0.8081], ["O", 0.4339, 0.5449, 0.7438], ["O", 0.9716, 0.8079, 0.9654], ["Sn", 0.2483, 0.1527, 0.5689], ["O", 0.6347, 0.6043, 0.9839], ["O", 0.7978, 0.7457, 0.7897], ["O", 0.0407, 0.5422, 0.4939], ["Ga", 0.0808, 0.8874, 0.5974], ["O", 0.41, 0.2039, 0.588], ["O", 0.7127, 0.0071, 0.8221], ["Sn", 0.7563, 0.3748, 0.5533], ["O", 0.2039, 0.3414, 0.5136], ["O", 0.415, 0.5412, 0.8796], ["O", 0.8825, 0.3822, 0.4595], ["O", 0.3821, 0.2725, 0.8612], ["O", 0.9529, 0.7772, 0.57], ["O", 0.6371, 0.1338, 0.9774], ["Sn", 0.7394, 0.2043, 0.6981], ["O", 0.6105, 0.1177, 0.7406]]}, "structure_after_r2scan": {"lattice_angstrom": [[10.88, 0.0, 0.0], [0.0, 10.88, 0.0], [0.0, 0.0, 30.106]], "sites_fractional": [["Si", 0.0104, 0.0308, 0.4484], ["Si", 0.1859, 0.2486, 0.4776], ["Si", 0.9853, 0.4893, 0.4481], ["Si", 0.2664, 0.7633, 0.4551], ["Si", 0.4722, 0.9753, 0.4558], ["Si", 0.7709, 0.2876, 0.4517], ["Si", 0.5148, 0.5378, 0.4553], ["Si", 0.7249, 0.7452, 0.4539], ["Si", 0.1347, 0.3663, 0.4087], ["Si", 0.3847, 0.1218, 0.4068], ["Si", 0.1298, 0.8839, 0.4095], ["Si", 0.3717, 0.6292, 0.4071], ["Si", 0.6203, 0.3881, 0.4102], ["Si", 0.864, 0.1321, 0.4067], ["Si", 0.6179, 0.8804, 0.4052], ["Si", 0.8739, 0.6381, 0.4074], ["Si", 0.0004, 0.2495, 0.3623], ["Si", 0.2538, 0.002, 0.3622], ["Si", 0.0044, 0.7582, 0.3629], ["Si", 0.2521, 0.4981, 0.3628], ["Si", 0.5037, 0.2558, 0.3635], ["Si", 0.7478, 0.0021, 0.3614], ["Si", 0.4981, 0.7496, 0.3609], ["Si", 0.7497, 0.5056, 0.3627], ["Si", 0.125, 0.125, 0.3162], ["Si", 0.375, 0.375, 0.3162], ["Si", 0.125, 0.625, 0.3162], ["Si", 0.375, 0.875, 0.3162], ["Si", 0.625, 0.125, 0.3162], ["Si", 0.875, 0.375, 0.3162], ["Si", 0.625, 0.625, 0.3162], ["Si", 0.875, 0.875, 0.3162], ["Si", 0.0, 0.0, 0.271], ["Si", 0.25, 0.25, 0.271], ["Si", 0.0, 0.5, 0.271], ["Si", 0.25, 0.75, 0.271], ["Si", 0.5, 0.0, 0.271], ["Si", 0.75, 0.25, 0.271], ["Si", 0.5, 0.5, 0.271], ["Si", 0.75, 0.75, 0.271], ["Si", 0.125, 0.375, 0.2259], ["Si", 0.375, 0.125, 0.2259], ["Si", 0.125, 0.875, 0.2259], ["Si", 0.375, 0.625, 0.2259], ["Si", 0.625, 0.375, 0.2259], ["Si", 0.875, 0.125, 0.2259], ["Si", 0.625, 0.875, 0.2259], ["Si", 0.875, 0.625, 0.2259], ["Si", 0.0, 0.25, 0.1807], ["Si", 0.25, 0.0, 0.1807], ["Si", 0.0, 0.75, 0.1807], ["Si", 0.25, 0.5, 0.1807], ["Si", 0.5, 0.25, 0.1807], ["Si", 0.75, 0.0, 0.1807], ["Si", 0.5, 0.75, 0.1807], ["Si", 0.75, 0.5, 0.1807], ["Si", 0.125, 0.125, 0.1355], ["Si", 0.375, 0.375, 0.1355], ["Si", 0.125, 0.625, 0.1355], ["Si", 0.375, 0.875, 0.1355], ["Si", 0.625, 0.125, 0.1355], ["Si", 0.875, 0.375, 0.1355], ["Si", 0.625, 0.625, 0.1355], ["Si", 0.875, 0.875, 0.1355], ["Si", 0.0014, 0.998, 0.0897], ["Si", 0.2481, 0.2546, 0.0888], ["Si", 0.0001, 0.4952, 0.0897], ["Si", 0.2569, 0.7505, 0.0914], ["Si", 0.5039, 0.9944, 0.09], ["Si", 0.7488, 0.245, 0.0871], ["Si", 0.5031, 0.4921, 0.0904], ["Si", 0.7514, 0.7499, 0.0887], ["Si", 0.1193, 0.3715, 0.0406], ["Si", 0.3616, 0.1078, 0.0496], ["Si", 0.1369, 0.8777, 0.0466], ["Si", 0.383, 0.6229, 0.0485], ["Si", 0.6123, 0.3611, 0.0409], ["Si", 0.8706, 0.1114, 0.0417], ["Si", 0.6177, 0.867, 0.042], ["Si", 0.8751, 0.6177, 0.0444], ["Si", 0.0183, 0.2134, 0.9984], ["Si", 0.2388, 0.0165, 0.9946], ["Si", 0.0273, 0.7321, 0.0061], ["Si", 0.2358, 0.5264, 0.0056], ["Si", 0.5406, 0.2511, 0.9727], ["Si", 0.7157, 0.0118, 0.9961], ["Si", 0.5261, 0.7067, 0.9971], ["Si", 0.7362, 0.5008, 0.9992], ["O", 0.4603, 0.5126, 0.505], ["O", 0.0372, 0.8114, 0.8076], ["O", 0.7564, 0.9928, 0.5597], ["Sn", 0.6095, 0.885, 0.5459], ["O", 0.9153, 0.5578, 0.8198], ["O", 0.6784, 0.7243, 0.5833], ["O", 0.8408, 0.0832, 0.6616], ["O", 0.8932, 0.6355, 0.8994], ["Sn", 0.5368, 0.3937, 0.8621], ["O", 0.8144, 0.5447, 0.5379], ["O", 0.818, 0.1016, 0.9016], ["O", 0.5413, 0.3229, 0.7931], ["Sn", 0.0056, 0.1189, 0.8888], ["O", 0.9746, 0.0767, 0.823], ["Sn", 0.5288, 0.3047, 0.6196], ["O", 0.2872, 0.1565, 0.5006], ["O", 0.0677, 0.1551, 0.4728], ["O", 0.4095, 0.1991, 0.957], ["O", 0.6419, 0.6241, 0.6817], ["O", 0.5623, 0.8813, 0.6994], ["O", 0.3729, 0.1879, 0.7087], ["O", 0.2952, 0.0095, 0.8393], ["O", 0.4514, 0.7788, 0.5471], ["O", 0.1999, 0.766, 0.6105], ["O", 0.0661, 0.3056, 0.7921], ["Sn", 0.9723, 0.6648, 0.7677], ["O", 0.3355, 0.9859, 0.6612], ["Sn", 0.1828, 0.536, 0.5318], ["O", 0.3765, 0.7972, 0.861], ["O", 0.8278, 0.2297, 0.7599], ["O", 0.4434, 0.4166, 0.6658], ["Sn", 0.6793, 0.186, 0.7994], ["O", 0.6763, 0.2661, 0.8587], ["O", 0.7194, 0.9223, 0.9531], ["O", 0.9232, 0.2923, 0.5759], ["O", 0.9223, 0.5084, 0.7313], ["O", 0.9592, 0.9293, 0.4819], ["O", 0.087, 0.4767, 0.9289], ["Sn", 0.0096, 0.3862, 0.6261], ["Sn", 0.196, 0.8459, 0.8436], ["O", 0.5908, 0.1663, 0.6588], ["Ga", 0.9873, 0.7876, 0.9065], ["O", 0.1457, 0.7062, 0.8865], ["O", 0.1291, 0.4685, 0.6691], ["Ga", 0.2046, 0.6003, 0.6329], ["O", 0.3177, 0.4933, 0.962], ["O", 0.7227, 0.267, 0.5023], ["O", 0.1405, 0.639, 0.9926], ["Sn", 0.6348, 0.7921, 0.6479], ["O", 0.2907, 0.7943, 0.782], ["Sn", 0.489, 0.6024, 0.5644], ["O", 0.628, 0.7777, 0.872], ["O", 0.2396, 0.9782, 0.5755], ["Sn", 0.4897, 0.0465, 0.6948], ["O", 0.8689, 0.5444, 0.6296], ["Sn", 0.3554, 0.1017, 0.8991], ["O", 0.1531, 0.2194, 0.6216], ["O", 0.1309, 0.118, 0.9879], ["Sn", 0.3616, 0.8615, 0.6074], ["Sn", 0.004, 0.1497, 0.7615], ["O", 0.3158, 0.5472, 0.5814], ["O", 0.4691, 0.6961, 0.6292], ["Sn", 0.9263, 0.91, 0.6879], ["O", 0.6968, 0.247, 0.5923], ["Sn", 0.2283, 0.3026, 0.8273], ["O", 0.0734, 0.939, 0.8896], ["Sn", 0.4442, 0.9071, 0.8087], ["O", 0.367, 0.8729, 0.4644], ["Ga", 0.8453, 0.6565, 0.583], ["O", 0.5915, 0.4561, 0.5847], ["O", 0.7471, 0.8129, 0.5023], ["Sn", 0.4526, 0.3594, 0.7344], ["Sn", 0.6897, 0.96, 0.8895], ["O", 0.462, 0.7437, 0.9509], ["Ga", 0.4851, 0.7047, 0.8929], ["O", 0.1423, 0.5801, 0.7621], ["O", 0.9873, 0.0251, 0.5702], ["O", 0.8482, 0.8553, 0.8711], ["O", 0.0734, 0.9686, 0.6543], ["O", 0.5952, 0.3338, 0.9308], ["Sn", 0.1943, 0.1114, 0.681], ["O", 0.8894, 0.9947, 0.7454], ["O", 0.808, 0.4265, 0.9599], ["Sn", 0.7701, 0.667, 0.8502], ["O", 0.8564, 0.3354, 0.6658], ["O", 0.1754, 0.1921, 0.8809], ["Sn", 0.2422, 0.5482, 0.9054], ["O", 0.0858, 0.5296, 0.5889], ["O", 0.1756, 0.4677, 0.8487], ["O", 0.2376, 0.6921, 0.5013], ["O", 0.2921, 0.9825, 0.9462], ["O", 0.0636, 0.2499, 0.7049], ["O", 0.811, 0.829, 0.6476], ["Sn", 0.99, 0.484, 0.8746], ["Ga", 0.8891, 0.9056, 0.5344], ["Sn", 0.8443, 0.124, 0.5958], ["O", 0.661, 0.5251, 0.8584], ["O", 0.296, 0.6491, 0.6842], ["O", 0.54, 0.9293, 0.6081], ["O", 0.2809, 0.36, 0.7642], ["Ga", 0.4632, 0.5875, 0.6804], ["O", 0.918, 0.3163, 0.8721], ["Ga", 0.2904, 0.6562, 0.7469], ["O", 0.5415, 0.0042, 0.5018], ["Sn", 0.782, 0.5008, 0.6874], ["O", 0.9896, 0.7556, 0.7119], ["O", 0.6518, 0.3747, 0.7096], ["Sn", 0.784, 0.2834, 0.9173], ["Sn", 0.1039, 0.4146, 0.7346], ["O", 0.146, 0.0482, 0.7409], ["O", 0.9616, 0.2243, 0.9482], ["O", 0.521, 0.0313, 0.8816], ["O", 0.6231, 0.6397, 0.4647], ["Sn", 0.8792, 0.9188, 0.8076], ["O", 0.4369, 0.5534, 0.7423], ["O", 0.9724, 0.8082, 0.9653], ["Sn", 0.2498, 0.1645, 0.5666], ["O", 0.6357, 0.607, 0.9842], ["O", 0.8029, 0.7517, 0.7892], ["O", 0.0418, 0.5533, 0.4909], ["Ga", 0.0865, 0.8974, 0.5967], ["O", 0.4121, 0.2104, 0.5864], ["O", 0.7175, 0.0126, 0.8221], ["Sn", 0.7591, 0.3818, 0.5522], ["O", 0.1805, 0.3495, 0.5193], ["O", 0.4201, 0.5449, 0.88], ["O", 0.885, 0.3836, 0.4597], ["O", 0.3879, 0.2745, 0.8628], ["O", 0.9579, 0.7831, 0.57], ["O", 0.6474, 0.1416, 0.9778], ["Sn", 0.7435, 0.2105, 0.6981], ["O", 0.6178, 0.1194, 0.7406]]}, "definitions": "The barrier for holes is the channel's valence edge less the insulator's, and that for electrons is the insulator's conduction edge less the channel's. By our own rule, the glass's valence edge passes over one filled level for every 20 anions, which in oxides usually puts it 0.2 to 0.7 eV under the highest, and with nitrogen can put it further. Its conduction edge passes over up to as many empty levels that are spread over fewer than ten atoms.", "notes_on_the_results": {"why_null": "Most of this design's stacks have no gap, so charge can cross their interfaces and pin the line-up. The mean barriers are left null, as are those of each stack with no gap."}, "run_times": ["r²SCAN and HSE06 on the channel's crystal in our DFT code (8 atoms): 26 s on 16 vCPUs (Intel Xeon).", "melt, quench and vibrations of the glass with PET-MAD, 6 runs (116 atoms): 1,945 to 2,359 s each on 4 vCPUs (AMD EPYC, Intel Xeon).", "r²SCAN relaxation of the glass in our DFT code, 6 runs (116 atoms): 123 to 520 s each on 16 vCPUs (AMD EPYC, Intel Xeon).", "levels of the glass in our DFT code, once with HSE06 and twice with dielectric-dependent PBE0, 6 runs (116 atoms): 634 to 884 s each on 16 vCPUs (Intel Xeon).", "melt and quench of the insulator on the channel with PET-MAD, 10 runs (220 atoms): 538 to 1,325 s each on 16 vCPUs (AMD EPYC, Intel Xeon).", "r²SCAN relaxation of the stack in our DFT code, 10 runs (220 atoms): 168 to 355 s each on 16 vCPUs (AMD EPYC, Intel Xeon)."]}